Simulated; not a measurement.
{"formula": "LiSrCrF6", "space_group": "P312", "property": "magnetic ground state among collinear orders", "method": {"name": "r²SCAN+U (U = 1 eV on Cr)", "program": "dft", "known_error": "On oxides and halides with a U in our tests, it told rightly whether a magnet has a net moment or is an antiferromagnet in 158 of 184, missed measured ordered moments by 0.3 μB on average, and gave an order to 10 of 11 that really have none. Its competing phases and elements may have used any of our builds. Put on one zero, their energies agreed within 0.13 meV per atom in nine of ten, but about one magnetic run in fifty ended in another state."}, "notes": ["The moments are spins alone, and a site's is that within a sphere whose radius is about 0.4 of its atom's shortest bond.", "In our tests on five chlorides and bromides, the gap in r²SCAN with a U was up to 1.5 eV too narrow. We have tested no fluoride, whose gap may be several eV too narrow."], "caution": "Some of these results are doubtful; see the notes after them.", "values": {"magnetic_order": "ferromagnetic", "kind_of_order_is_decided_in_this_method": false, "net_moment_μB_per_formula_unit": 3.0, "magnetisation_T": 0.29, "site_moments_μB": {"Cr": 2.41}, "list_of_orders": [{"order": "parallel spins", "energy_meV_per_magnetic_atom": 0}, {"order": "spins opposed in none of the Cr–Cr pairs at 5.15 Å and all at 5.23 Å", "energy_meV_per_magnetic_atom": 0.0}, {"order": "spins opposed in 2/3 of the Cr–Cr pairs at 5.15 Å and none at 5.23 Å", "energy_meV_per_magnetic_atom": 0.1}, {"order": "spins opposed in 2/3 of the Cr–Cr pairs at 5.15 Å and half at 5.23 Å", "energy_meV_per_magnetic_atom": 0.1}]}, "structure": {"cell": {"a": 5.153, "c": 5.225}, "sites": [["Li", "1a", 0, 0, 0], ["Sr", "1d", "1/3", "2/3", 0.5], ["Cr", "1e", "2/3", "1/3", 0], ["F", "6l", 0.349, 0.0408, 0.2076]], "relaxed_in": "r²SCAN+U (U = 1 eV on Cr)", "starting_structure": "a calculated one from the Alexandria database"}, "ground_state": {"method": "r²SCAN+U", "program": "dft", "energy_above_hull_meV_per_atom": 0}, "notes_on_the_results": {"notes": ["By their coarse meshes of k-points, the list's energies can be several meV off.", "The lowest orders that were compared lie within 1 meV per magnetic atom of each other, so in this method the crystal would order only below about 10 K, if at all, unless other pairs of spins couple more strongly.", "The magnetic order is undecided, since the lowest states are too close to rank with confidence. One of them has opposed spins and no net moment, and the values are for another.", "This is the lowest state found from six collinear starts. The list's distances and energies, per Cr, are from rougher runs with fewer k-points, on the structure relaxed from parallel spins. With the full k-points, and relaxed only where that promised a gain, the best other state lies within 0.1 meV per Cr of it. The gap depends on the order: in r²SCAN+U and on the same k-points, another state, with opposed spins and no net moment, has a gap that is 0.09 eV wider. The list leaves out further states, from +0.1 up."]}}